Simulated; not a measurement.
{"formula": "BiN2F5", "space_group": "Immm", "property": "Bader charges", "method": {"name": "r²SCAN+rVV10, with Bader's analysis of the density", "program": "our DFT code", "known_error": "In our tests on over 100 crystals, our DFT code's and VASP's mean charges of an element differed by 0.01 e in the median, and by about 0.3 e at most, in perchlorates, where our DFT code's match a calculation with all the electrons."}, "notes": ["Sites are numbered by element in the order of the structure's list, and are given only where an element's atoms differ by 0.05 e or more.", "A Bader charge is not an oxidation state: in a salt it's usually smaller, and in an alloy it also counts how the atoms share the space.", "Our own script averages the atoms' charges, and gives any maximum of the density on a bond between two like atoms of a non-metal or metalloid to those atoms.", "The values leave out spin–orbit coupling."], "caution": "The crystal's structure or ground state is in some doubt; see the notes after the results.", "structure": {"cell": {"a": 4.274, "b": 7.269, "c": 8.795}, "sites": [["Bi", "2a", 0, 0, 0], ["N", "4h", 0, 0.0752, 0.5], ["F", "2b", 0, 0.5, 0.5], ["F", "8l", 0, 0.1897, 0.1587]], "relaxed_in": "r²SCAN+rVV10", "starting_structure": "a calculated one from the Alexandria database"}, "values": {"mean_charges_e": {"Bi": 3.0, "N": 0.0, "F": -0.6}, "charges_of_unlike_sites_e": {"F1": -0.7, "F2": -0.58}, "mean_basin_volumes_Å3": {"Bi": 11.9, "N": 16.7, "F": 16.4}}, "ground_state": {"method": "r²SCAN+rVV10", "program": "our DFT code", "energy_above_hull_meV_per_atom": 62, "magnetic_order": "none"}, "notes_on_the_results": {"notes": ["The basins leave out 7% of the cell, where the density is under 0.001 electrons per bohr³.", "The remaining notes are on the crystal's structure and ground state.", "The crystal's relaxation began in space group P-1 with 8 atoms in the primitive cell, and ended within 0.03 Å of the higher symmetry of space group Immm.", "Spin–orbit coupling narrows the gap in r²SCAN+rVV10 little, if at all. In our tests on such compounds of Pb, Bi or Po, that gap was typically 20 to 30% narrower than HSE06's, which may itself be too wide."]}, "run_times": {"this_property": ["Our DFT code, r²SCAN+rVV10 single point with Bader charges (8 atoms, 288 k-points): 18 s on 4 vCPUs (AMD EPYC)."]}}